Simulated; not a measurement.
{"formula": "Fr2RbAsF6", "space_group": "Fm-3m", "property": "band gap", "method": {"name": "HSE06, without phonons or spin–orbit coupling, but for the values that name the coupling", "program": "dft"}, "notes": ["HSE06's band edges were sought on its k-mesh, at points where the ground state's bands lie at or near their edges, and where its own levels pointed to a narrower gap. So a place that symmetry doesn't fix is usually taken from those bands, and is only rough.", "The change that spin–orbit coupling makes to the gap is from HSE06 made self-consistent with it.", "Coordinates of k are in the reciprocal axes of the conventional cell.", "The remaining notes are on the crystal's structure and ground state.", "Nearly all the compounds of Fr from which the hull is built are copies of like elements' compounds, so a missing competing phase is likelier than usual."], "structure": {"cell": {"a": 9.499}, "sites": [["Fr", "8c", 0.25, 0.25, 0.25], ["Rb", "4a", 0, 0, 0], ["As", "4b", 0.5, 0.5, 0.5], ["F", "24e", 0.283, 0, 0]], "relaxed_in": "r²SCAN", "starting_structure": "a guess, made by putting other elements into another crystal's structure, with its cell estimated from like compounds, by learned potentials and a fit to DFT's volumes"}, "values": {"band_gap_eV": 5.71, "gap_type": "indirect", "valence_top_at": "L", "conduction_bottom_at": "near k = (0.44, 0, 0)", "least_direct_gap_eV": 5.91, "least_direct_gap_at": "L", "band_gap_with_spin_orbit_eV": 5.7, "least_direct_gap_with_spin_orbit_eV": 5.89}, "ground_state": {"method": "r²SCAN", "program": "dft", "energy_above_hull_meV_per_atom": 34, "band_gap_eV": 4.84, "band_gap_with_spin_orbit_eV": 4.82, "magnetic_order": "none"}, "notes_on_the_results": {"on_the_method": {"known_error": "In our tests on ten ionic halides to which it gave 4 to 6 eV, HSE06 was 1.1 to 2.6 eV narrower than the measured band gap."}}, "run_times": {"this_property": ["HSE06 single point with band energies, 2 runs (10 atoms): 8 s (16 k-points, bands at 2 k-points) and 15 s (3×3×3 k-mesh, bands at 4 k-points) on 16 vCPUs (Intel Xeon).", "HSE06+SOC single point with band energies (10 atoms, 16 k-points, bands at 2 k-points): 3.9 min on 32 vCPUs (Intel Xeon).", "Together these used 2.2 vCPU-hours."]}}